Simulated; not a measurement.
{"formula": "MnTiVSe4", "space_group": "Cm", "property": "relaxed structure and formation energy", "method": {"name": "r²SCAN", "program": "dft", "known_error": "On compounds other than oxides and halides in our tests, it missed measured formation enthalpies by 0.06 eV per atom and volumes by 1.6% on average. Its competing phases and elements may have used one too. Put on one zero, their energies agreed within 0.13 meV per atom in nine of ten, but about one magnetic run in fifty ended in another state."}, "notes": ["A learned potential took the relaxation's first steps, and DFT finished it. No distortion of lower symmetry was looked for, except any that an order of spins or orbitals brings, so the crystal may be unstable against one.", "The hull is built from a list of measured and predicted phases of these elements, in the same method. Most of those were relaxed by a learned potential and then loosely by DFT, which in a few left the potential's cell as it was.", "In our tests the cohesive energies of 22 transition metals missed by 0.4 eV per atom on average, and a compound carries its elements' errors in proportion.", "A label such as Se1 counts that element's sites, in the structure's order.", "Our list of phases has no other structure of this formula, so none was compared.", "Its gap is called direct or indirect in the zone of the magnetic cell, which is twice as large as the crystal's primitive cell and folds its bands.", "r²SCAN can choose the wrong magnetic order, or give one to a crystal that really has none."], "caution": "Some of these results are doubtful; see the notes after them.", "values": {"formation_energy_eV_per_atom": -1.143, "energy_above_hull_meV_per_atom": 0, "cohesive_energy_eV_per_atom": 4.39, "band_gap_eV": 0.27, "gap_is_direct": false, "least_direct_gap_eV": 0.54, "density_g_per_cm3": 5.47, "volume_Å3_per_atom": 20.37, "magnetic_order": "antiferromagnetic", "kind_of_order_is_decided_in_this_method": true, "net_moment_μB_per_formula_unit": 0.0, "dimensions_of_bonding": 3, "is_polar": true, "nearest_neighbours_Å": {"Ti–Se": 2.46, "V–Se": 2.55, "Mn–Se": 2.62}, "neighbours": {"Mn": "6 Se at 2.62 to 2.74 Å, 1 V at 3.08 Å and 1 Ti at 3.21 Å [MnSe₆ octahedron, angles 83 to 94°]", "Ti": "6 Se at 2.46 to 2.72 Å, 1 Mn at 3.21 Å and 2 V at 3.27 Å [TiSe₆ octahedron, uneven bonds, angles 80 to 101°]", "V": "6 Se at 2.55 to 2.66 Å, 1 Mn at 3.08 Å and 2 Ti at 3.27 Å [VSe₆ octahedron, angles 82 to 97°]", "Se1": "1 Ti at 2.46 Å, 2 V at 2.56 Å and 1 Mn at 2.63 Å", "Se2": "2 Mn at 2.62 Å, 2 V at 2.64 Å and 1 Ti at 2.72 Å", "Se3": "1 V at 2.66 Å, 2 Ti at 2.67 Å and 2 Mn at 2.74 Å", "Se4": "2 Ti at 2.52 Å, 1 V at 2.55 Å and 1 Mn at 2.66 Å"}, "shortest_distances_of_other_pairs_Å": {"Mn–Mn": 3.64, "Ti–Ti": 3.64, "V–V": 3.64}, "lowest_mixture_of_other_formulas": [{"formula": "Ti4VSe8", "space_group": "C2/m", "share_of_atoms": 0.464, "formation_energy_eV_per_atom": -1.308, "structure_is_by_analogy": true}, {"formula": "MnSe", "space_group": "F-43m", "share_of_atoms": 0.286, "formation_energy_eV_per_atom": -0.94, "structure_is_from": "the Materials Project"}, {"formula": "V3Se4", "space_group": "C2/m", "share_of_atoms": 0.25, "formation_energy_eV_per_atom": -1.047, "structure_is_from": "the Materials Project"}], "energy_above_that_mixture_meV_per_atom": -5}, "structure": {"cell": {"a": 13.708, "b": 3.642, "c": 6.355, "beta": 116}, "sites": [["Mn", "2a", 0, 0, 0], ["Ti", "2a", 0.259, 0, 0.294], ["V", "2a", 0.7516, 0, 0.7144], ["Se", "2a", 0.1247, 0, 0.4533], ["Se", "2a", 0.3674, 0, 0.0229], ["Se", "2a", 0.6435, 0, 0.9753], ["Se", "2a", 0.8863, 0, 0.5362]], "relaxed_in": "r²SCAN", "before_relaxation": {"source": "a calculated one from the Open Quantum Materials Database", "space_group": "Cm", "cell": {"a": 13.377, "b": 3.537, "c": 6.374, "beta": 117.88}, "sites": [["Mn", "2a", 0, 0, 0], ["Ti", "2a", 0.2532, 0, 0.297], ["V", "2a", 0.753, 0, 0.7066], ["Se", "2a", 0.1149, 0, 0.4578], ["Se", "2a", 0.3651, 0, 0.0269], ["Se", "2a", 0.6381, 0, 0.9677], ["Se", "2a", 0.8915, 0, 0.5495]]}}, "notes_on_the_results": {"notes": ["Through its 6 Se, Mn shares faces with 1 Ti and 1 V, edges with 2 Mn, and corners with 6 Ti and 6 V. Through its 6 Se, Ti shares a face with 1 Mn, edges with 2 Ti and 4 V, and corners with 6 Mn. Through its 6 Se, V shares a face with 1 Mn, edges with 4 Ti and 2 V, and corners with 6 Mn.", "The formation energy is relative to antiferromagnetic δ-Mn (lower in r²SCAN than its usual form), ω-Ti (lower in r²SCAN than its usual form), bcc V and trigonal Se.", "The MnSe in the mixture lies 40 meV per atom below its usual form, which is in space group Fm-3m (COD 1541251).", "The relaxed crystal is itself among the listed phases, one from OQMD.", "In its magnetic order, a distortion shifts atoms by up to 0.01 Å, which is averaged out in the structure that is given.", "Calculated moments can open a gap as narrow as this crystal's in one that is really a metal, as r²SCAN's do in TaSe₂, though a real gap may also be wider."]}, "run_times": {"relaxation_and_ground_state": ["The learned potential PET-OMat, first guess at the structure, which DFT may not use (7 atoms): 9 s on 4 vCPUs (AMD EPYC).", "r²SCAN single point, 12 runs (7 atoms, spin-polarised): from 31 s (240 k-points, light settings) to 58 s (288 k-points, light settings) on 4 vCPUs (AMD EPYC), summing to 8.2 min.", "r²SCAN single point, 23 runs (spin-polarised): from 14 s (14 atoms, 135 k-points, light settings) to 63 s (14 atoms, 384 k-points) on 16 vCPUs (AMD EPYC), summing to 10 min.", "r²SCAN relaxation, 5 runs (spin-polarised): from 36 s (14 atoms, 64 k-points, 6 steps) to 85 s (14 atoms, 180 k-points, 6 steps) on 16 vCPUs, summing to 4.5 min.", "r²SCAN single point, 2 runs (7 atoms, 240 k-points, spin-polarised, light settings): 1.9 to 2.2 min each on 4 vCPUs (AMD EPYC).", "r²SCAN single point, 6 runs (14 atoms, spin-polarised, light settings): from 25 s (135 k-points) to 72 s (120 k-points) on 16 vCPUs (AMD EPYC), summing to 3.8 min.", "r²SCAN single point with band energies, 3 runs (14 atoms, 384 k-points, spin-polarised): from 82 s (bands at 59 k-points) to 2.5 min (bands at 15 k-points) on 16 vCPUs, summing to 6.4 min.", "Together these used 7.5 vCPU-hours."]}}